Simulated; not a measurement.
{"formula": "MgMn(SeO4)2", "space_group": "I-4m2", "property": "orbital make-up of the electronic states", "method": {"name": "r²SCAN+U (U = 1.7 eV on Mn), with Löwdin's projections of the states", "program": "our DFT code", "known_error": "In our tests on eleven compounds of Cr to Ni, VASP's U, which acts on other orbitals than our DFT code's, gave the d states 1 to 9 points more of the valence edge, in one made the lowest empty state another band's, and moved the d states' centre up by up to 0.4 eV and the anion's p down by up to 0.6 in the five where those were compared, while another choice of orbitals often changes a share by 10 to 60% of itself."}, "notes": ["Our DFT code projects the states on free atoms' orbitals, made orthogonal by Löwdin's method, and our own script averages over energy, so counts and shares are approximate.", "A shell's centre is the mean energy of the middle 80% of its filled states, over all its element's atoms, and its marks are the means around their 10% and 90% points. Its count includes its share of the bonds, so a formally empty shell has one too.", "What a shell has below the lowest energy that is counted, as in the 2s bands of N, O and F, is left out, so its count can be short.", "Energies are from the valence-band top, and states are counted down to −12 eV. A shell may have gaps between its marks, so its centre is a mean and needn't be a level. Weight in a distant band can pull a mark far out, and the centre too.", "The U lowers the filled states of the shell that it acts on and raises the empty ones, so these figures depend on its size.", "The shares of the highest filled and the lowest empty state are means over any states that are degenerate with them. Those within 0.3 eV can differ, since a flatter band nearby can outweigh that state.", "These states are calculated without spin–orbit coupling, which would split Se 4p.", "The remaining notes are on the crystal's structure and ground state.", "In our tests on oxides of divalent Mn or Ni, the gap in r²SCAN with a U was mostly too narrow, by up to 1.8 eV.", "r²SCAN+U can choose the wrong magnetic order, or give one to a crystal that really has none."], "caution": "Some of these results are doubtful; see the notes after them.", "structure": {"cell": {"a": 6.832, "c": 6.079}, "sites": [["Mg", "2a", 0, 0, 0], ["Mn", "2c", 0, 0.5, 0.25], ["Se", "2b", 0, 0, 0.5], ["Se", "2d", 0, 0.5, 0.75], ["O", "8i", 0.1836, 0, 0.6754], ["O", "8i", 0.3134, 0, 0.079]], "relaxed_in": "r²SCAN+U (U = 1.7 eV on Mn)", "starting_structure": "a calculated one from the Alexandria database"}, "values": {"filled_shells": {"Mn 3d": {"electrons_per_atom": 5.1, "centre_eV": -1.43, "lower_mark_eV": -4.0, "upper_mark_eV": -0.2}, "Se 4p": {"electrons_per_atom": 1.4, "centre_eV": -6.24, "lower_mark_eV": -7.0, "upper_mark_eV": -4.0}, "O 2p": {"electrons_per_atom": 5.0, "centre_eV": -3.09, "lower_mark_eV": -6.9, "upper_mark_eV": -1.0}}, "shares_within_0.3_eV_of_the_valence_band_top_percent": {"Mn 3d": 53, "O 2p": 42, "Se 4p": 1, "the rest": 4}, "shares_within_0.3_eV_of_the_conduction_band_bottom_percent": {"O 2p": 29, "Mn 3d": 2, "the rest": 70}, "shares_of_the_highest_filled_state_percent": {"Mn 3d": 58, "O 2p": 36, "Se 4p": 1, "the rest": 4}, "shares_of_the_lowest_empty_state_percent": {"O 2p": 26, "Mn 3d": 2, "the rest": 73}}, "ground_state": {"method": "r²SCAN+U", "program": "our DFT code", "energy_above_hull_meV_per_atom": 98, "magnetic_order": "antiferromagnetic"}, "notes_on_the_results": {"notes": ["The rest of the states lies in shells that aren't named, such as most elements' outer s, or in no orbital, as between the atoms. At the conduction-band bottom it is so large that the named shells are a poor description. Most metals' empty p shells aren't projected on, so their neighbours' counts and shares take in part of that weight."]}, "run_times": {"this_property": ["Our DFT code, r²SCAN+U single point with density of states (24 atoms, 75 k-points, 726-point k-mesh for the density of states, spin-polarised): 2.7 min on 16 vCPUs (AMD EPYC)."]}}